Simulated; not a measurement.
{"formula": "C20H13IO2S", "space_group": "P-1", "property": "orbital make-up of the electronic states", "method": {"name": "r²SCAN+rVV10, with Löwdin's projections of the states", "program": "our DFT code", "known_error": "In our tests on 61 crystals, our DFT code and VASP agreed within 0.05 eV on a centre and 1 point on a share nine times in ten, but another choice of orbitals often changes a share by 10 to 60% of itself, and typically moves a centre by 0.1 eV, or by 0.3 for an early metal's d and 0.7 for a metal's p."}, "notes": ["Our DFT code projects the states on free atoms' orbitals, made orthogonal by Löwdin's method, and our own script averages over energy, so counts and shares are approximate.", "A shell's centre is the mean energy of the middle 80% of its filled states, over all its element's atoms, and its marks are the means around their 10% and 90% points. Its count includes its share of the bonds, so a formally empty shell has one too.", "What a shell has below the lowest energy that is counted, as in the 2s bands of N, O and F, is left out, so its count can be short.", "Energies are from the valence-band top, and states are counted down to −12 eV. A shell may have gaps between its marks, so its centre is a mean and needn't be a level. Weight in a distant band can pull a mark far out, and the centre too.", "The shares of the highest filled and the lowest empty state are means over any states that are degenerate with them. Those within 0.3 eV can differ, since a flatter band nearby can outweigh that state.", "The rest of the states lies in shells that aren't named, such as most elements' outer s, or in no orbital, as between the atoms.", "These states are calculated without spin–orbit coupling, which would split I 5p.", "The remaining notes are on the crystal's structure and ground state.", "In a crystal of molecules, the gap in r²SCAN+rVV10 was typically 35 to 45% narrower than by G₀W₀ in our tests."], "values": {"filled_shells": {"C 2p": {"electrons_per_atom": 2.8, "centre_eV": -4.73, "lower_mark_eV": -9.4, "upper_mark_eV": -1.0}, "H 1s": {"electrons_per_atom": 0.7, "centre_eV": -5.82, "lower_mark_eV": -9.8, "upper_mark_eV": -3.2}, "O 2p": {"electrons_per_atom": 4.4, "centre_eV": -4.03, "lower_mark_eV": -8.0, "upper_mark_eV": -0.6}, "S 3p": {"electrons_per_atom": 2.7, "centre_eV": -5.01, "lower_mark_eV": -8.6, "upper_mark_eV": -0.6}, "I 5p": {"electrons_per_atom": 4.9, "centre_eV": -1.48, "lower_mark_eV": -4.2, "upper_mark_eV": -0.2}}, "shares_within_0.3_eV_of_the_valence_band_top_percent": {"C 2p": 51, "I 5p": 19, "O 2p": 17, "S 3p": 8, "the rest": 5}, "shares_within_0.3_eV_of_the_conduction_band_bottom_percent": {"C 2p": 88, "O 2p": 5, "S 3p": 2, "the rest": 5}, "shares_of_the_highest_filled_state_percent": {"C 2p": 53, "I 5p": 32, "O 2p": 10, "S 3p": 3, "the rest": 2}, "shares_of_the_lowest_empty_state_percent": {"C 2p": 87, "O 2p": 6, "S 3p": 1, "the rest": 5}}, "structure": {"cell": {"a": 9.258, "b": 9.704, "c": 10.223, "alpha": 115.68, "beta": 93.61, "gamma": 99.32}, "sites": [["C", "2i", 0.0215, 0.2192, 0.142], ["C", "2i", 0.0428, 0.2322, 0.0141], ["C", "2i", 0.0726, 0.8263, 0.1019], ["C", "2i", 0.0883, 0.323, 0.5418], ["C", "2i", 0.117, 0.849, 0.8438], ["C", "2i", 0.1346, 0.1828, 0.4725], ["C", "2i", 0.1215, 0.4108, 0.6934], ["C", "2i", 0.21, 0.8962, 0.0873], ["C", "2i", 0.2141, 0.1291, 0.5553], ["C", "2i", 0.2009, 0.3575, 0.7758], ["C", "2i", 0.2339, 0.9066, 0.9583], ["C", "2i", 0.2459, 0.2166, 0.7084], ["C", "2i", 0.2628, 0.9831, 0.4836], ["C", "2i", 0.3047, 0.7613, 0.4704], ["C", "2i", 0.3116, 0.9101, 0.3512], ["C", "2i", 0.3139, 0.6388, 0.5031], ["C", "2i", 0.3391, 0.7638, 0.3397], ["C", "2i", 0.3602, 0.5122, 0.3977], ["C", "2i", 0.3875, 0.6374, 0.2354], ["C", "2i", 0.3969, 0.5137, 0.2673], ["H", "2i", 0.0247, 0.3629, 0.4774], ["H", "2i", 0.0549, 0.8173, 0.2019], ["H", "2i", 0.1139, 0.2635, 0.2302], ["H", "2i", 0.1047, 0.1117, 0.3549], ["H", "2i", 0.0857, 0.5204, 0.7479], ["H", "2i", 0.1506, 0.2858, 0.004], ["H", "2i", 0.1354, 0.8603, 0.7449], ["H", "2i", 0.2283, 0.4276, 0.8937], ["H", "2i", 0.2874, 0.6411, 0.6057], ["H", "2i", 0.3084, 0.1746, 0.7716], ["H", "2i", 0.3416, 0.9595, 0.9464], ["H", "2i", 0.3687, 0.4126, 0.4175], ["H", "2i", 0.4173, 0.6369, 0.1346], ["O", "2i", 0.2583, 0.8938, 0.5568], ["O", "2i", 0.4967, 0.9517, 0.1783], ["S", "2i", 0.3592, 0.9995, 0.2379], ["I", "2i", 0.468, 0.3203, 0.1117]], "relaxed_in": "r²SCAN+rVV10", "starting_structure": "a measured one from the Crystallography Open Database"}, "ground_state": {"method": "r²SCAN+rVV10", "program": "our DFT code", "energy_above_hull_meV_per_atom": 244, "magnetic_order": "none"}, "run_times": {"this_property": ["Our DFT code, r²SCAN+rVV10 single point with density of states (74 atoms, 3×3×3 k-mesh, 252-point k-mesh for the density of states): 2.6 min on 16 vCPUs (AMD EPYC)."]}}